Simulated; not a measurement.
{"formula": "K3ScIn2O6", "space_group": "C2/m", "property": "Bader charges", "method": {"name": "r²SCAN, with Bader's analysis of the density", "program": "our DFT code", "known_error": "In our tests on over 100 crystals, our DFT code's and VASP's mean charges of an element differed by 0.01 e in the median, and by about 0.3 e at most, in perchlorates, where our DFT code's match a calculation with all the electrons."}, "notes": ["A Bader charge is not an oxidation state: in a salt it's usually smaller, and in an alloy it also counts how the atoms share the space.", "Our own script averages the atoms' charges, and gives any maximum of the density on a bond between two like atoms of a non-metal or metalloid to those atoms.", "The remaining notes are on the crystal's structure and ground state.", "The gap in r²SCAN is typically 20 to 30% too narrow, by our tests."], "values": {"mean_charges_e": {"K": 0.82, "Sc": 2.1, "In": 1.87, "O": -1.38}, "mean_basin_volumes_Å3": {"K": 17.1, "Sc": 8.6, "In": 12.2, "O": 14.4}}, "structure": {"cell": {"a": 5.676, "b": 9.831, "c": 6.405, "beta": 107.18}, "sites": [["K", "2a", 0, 0, 0], ["K", "4g", 0, 0.3321, 0], ["Sc", "2d", 0, 0.5, 0.5], ["In", "4h", 0, 0.1666, 0.5], ["O", "4i", 0.2359, 0, 0.6842], ["O", "8j", 0.2241, 0.3372, 0.6839]], "relaxed_in": "r²SCAN", "starting_structure": "a calculated one from the Alexandria database"}, "ground_state": {"method": "r²SCAN", "program": "our DFT code", "energy_above_hull_meV_per_atom": 21, "magnetic_order": "none"}, "run_times": {"this_property": ["Our DFT code, r²SCAN single point with Bader charges (12 atoms, 240 k-points): 33 s on 4 vCPUs (Intel Xeon)."]}}